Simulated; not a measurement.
{"material": "amorphous Al₇₆La₂₄ oxide", "family": "silicate glasses and oxynitrides", "design": {"base": "Al", "second": "La", "second_percent": 24, "third": null, "third_percent": 0, "fourth": null, "fourth_percent": 0, "nitrogen": 0}, "nominal_atomic_percent": {"Al": 30.4, "La": 9.6, "O": 60.0}, "method": "One cell of this glass, which learned potentials quenched from the melt and DFT then relaxed. One cell's values scatter about the glass's. Springs kept the hot anions from pairing. So fast a quench leaves more disorder than a real glass has, and the composition may really crystallise or unmix. VASP then calculated the cells in r²SCAN+rVV10 at one k-point, without spin. A cell counts as relaxed if no force is over 0.15 eV/Å. A learned potential proposes how the ions follow a strain or a field, and directions in which it slides are pinned. That can leave one cell's modulus a fifth too high. The moduli are Voigt's averages, an upper bound. Neighbours are counted within 1.32 times the cation's usual distance to its three nearest anions, and their means are over the cations. The mean bond length averages each kind of bond's median. The formation energy is from the elements' crystals and molecules, whose runs had their own cutoff and k-meshes, with no correction. The electrons' responses are plain r²SCAN's. The spectrum is of independent electrons on a finer mesh, with the empty bands raised by HSE06's shift. Tauc's line is fitted where α is 30,000 to 200,000 per cm, and no gap is given where it ends well below the cells' lowest transitions. The index is at 633 nm, from ε∞ in a finite field, with that spectrum's dispersion.", "check_against_measurements": {"summary": "Against measurements on dense films and bulk glasses of oxides and oxynitrides, this method's mean error, and its root-mean-square error in a change, were: density 1% low and 5% (45 cases); Young's modulus 18% low and 21% (29 cases); index 1% high and 3% (34 cases); dielectric constant κ 3% low and 37% (76 cases); Tauc gap 13% low and 23% (31 cases, and 1 with no value). Over amorphous materials of all sorts, they were 1% high and 2% for 50 bond lengths, and 1% high and 13% for 53 coordination numbers. No formation energy or thermal conductivity was compared.", "properties": {"density": {"bar": "met", "least_change_taken_as_resolved": "12%"}, "Young's modulus": {"bar": "missed, with an error in a change of 21% (23% among films), against a bar of 11% and 64% for predicting no change", "least_change_taken_as_resolved": "26%"}, "refractive index": {"bar": "missed, with an error in a change of 4.1% among films, against a bar of 3.5% and 19% for predicting no change", "least_change_taken_as_resolved": "7%"}, "dielectric constant κ": {"bar": "missed, with an error in a change of 37% (45% among films), against a bar of 15% and 90% for predicting no change", "least_change_taken_as_resolved": "57%"}, "Tauc gap": {"bar": "missed, with an error in a change of 23%, against a bar of 9% and 39% for predicting no change", "least_change_taken_as_resolved": "26%"}, "mean bond length": {"bar": "missed, with an error in a change of 2.7% among films, against a bar of 2% and 22% for predicting no change", "least_change_taken_as_resolved": "4%"}, "mean coordination number": {"bar": "missed, with an error in a change of 13% (15% among films), against a bar of 10% and 69% for predicting no change", "least_change_taken_as_resolved": "17%"}}}, "atoms_in_the_cell": {"Al": 30, "La": 10, "O": 60}, "density_g_per_cm3": 4.126, "youngs_modulus_gpa": 107.923, "mean_coordination": 5.05, "mean_bond_length_angstrom": 2.054, "formation_energy_ev_per_atom": -3.371, "static_dielectric_constant": 13.378, "refractive_index": 1.782, "tauc_gap_ev": 6.009, "bulk_modulus_gpa": 93.638, "shear_modulus_gpa": 41.258, "electronic_dielectric_constant": 3.119, "hse06_gap_between_levels_at_gamma_ev": 5.318, "failures": [], "structure_from_the_learned_potential": {"cubic_cell_side_angstrom": 10.827, "positions_angstrom": {"Al": [[4.494, 9.378, 8.103], [6.864, 8.256, 8.515], [3.882, 2.975, 5.434], [8.976, 3.751, 4.381], [10.074, 9.137, 8.528], [0.638, 9.517, 5.432], [1.117, 3.848, 0.446], [9.996, 4.148, 7.21], [5.987, 0.363, 9.718], [2.482, 1.41, 3.202], [5.303, 5.816, 9.712], [3.357, 0.151, 5.669], [3.848, 5.218, 1.398], [10.465, 2.366, 2.282], [4.555, 5.794, 6.511], [4.787, 1.821, 7.88], [0.221, 6.937, 6.528], [2.845, 9.387, 10.65], [9.382, 6.763, 3.664], [4.264, 3.031, 10.428], [4.625, 0.516, 1.432], [7.703, 0.888, 1.666], [0.49, 0.643, 0.635], [0.22, 8.285, 0.741], [9.693, 9.516, 2.704], [5.481, 2.56, 2.611], [2.917, 7.949, 6.012], [6.958, 4.31, 0.892], [6.378, 1.724, 5.436], [6.974, 4.046, 6.752]], "La": [[9.091, 5.974, 9.697], [6.637, 8.401, 1.01], [1.573, 4.876, 4.225], [2.177, 6.473, 9.328], [3.202, 8.334, 2.862], [6.606, 9.421, 4.896], [1.641, 1.27, 8.437], [8.767, 2.023, 9.587], [9.839, 1.211, 5.802], [6.268, 5.975, 3.727]], "O": [[10.545, 2.614, 7.824], [1.812, 10.765, 10.476], [3.354, 1.704, 6.596], [6.008, 0.678, 2.49], [9.498, 1.421, 1.131], [10.325, 3.912, 5.511], [1.24, 0.21, 6.066], [7.699, 3.139, 5.411], [5.577, 2.923, 6.725], [1.956, 6.806, 6.912], [1.019, 1.225, 2.275], [7.37, 0.334, 0.017], [8.644, 5.167, 3.496], [4.968, 1.443, 10.82], [3.617, 2.767, 8.868], [3.029, 10.732, 3.92], [5.303, 2.712, 4.327], [6.261, 5.503, 6.161], [8.412, 4.076, 10.699], [10.718, 8.045, 9.856], [2.437, 2.722, 4.335], [10.671, 9.907, 1.262], [4.132, 9.742, 1.005], [8.554, 8.33, 8.423], [2.944, 4.006, 0.422], [10.502, 5.758, 7.699], [3.294, 8.589, 9.176], [1.958, 8.12, 0.759], [3.787, 1.881, 2.134], [5.855, 8.631, 7.163], [7.079, 6.083, 1.343], [4.249, 6.434, 0.173], [0.505, 3.886, 2.123], [7.719, 0.532, 5.485], [5.493, 8.124, 2.945], [7.121, 2.741, 1.831], [8.079, 10.039, 2.394], [0.536, 5.252, 10.425], [4.284, 7.138, 5.341], [10.22, 9.945, 4.302], [3.49, 4.626, 5.748], [5.183, 0.359, 5.58], [2.973, 5.952, 2.707], [4.408, 0.226, 8.599], [4.323, 5.863, 8.257], [3.369, 9.488, 6.671], [10.776, 8.66, 6.892], [5.971, 9.357, 9.599], [1.796, 8.402, 4.751], [0.664, 2.276, 10.575], [6.568, 1.55, 8.554], [5.65, 4.187, 10.356], [9.506, 2.253, 3.685], [8.323, 4.208, 7.851], [6.731, 6.765, 9.455], [7.969, 7.652, 4.135], [10.048, 7.714, 2.215], [10.198, 0.034, 8.678], [5.207, 4.32, 2.106], [10.65, 6.575, 4.867]]}}, "structure_relaxed_by_dft": {"cubic_cell_side_angstrom": 10.833, "positions_angstrom": {"Al": [[4.501, 9.381, 8.1], [6.869, 8.255, 8.499], [3.869, 2.974, 5.44], [8.96, 3.758, 4.353], [10.101, 9.137, 8.58], [0.627, 9.515, 5.454], [1.128, 3.855, 0.445], [9.994, 4.136, 7.204], [5.967, 0.351, 9.721], [2.474, 1.421, 3.185], [5.31, 5.815, 9.711], [3.37, 0.15, 5.668], [3.862, 5.229, 1.398], [10.458, 2.369, 2.244], [4.545, 5.795, 6.514], [4.788, 1.818, 7.879], [0.213, 6.935, 6.548], [2.866, 9.388, 10.666], [9.394, 6.769, 3.67], [4.262, 3.025, 10.434], [4.629, 0.52, 1.447], [7.704, 0.887, 1.665], [0.481, 0.626, 0.611], [0.236, 8.273, 0.765], [9.695, 9.521, 2.706], [5.486, 2.577, 2.618], [2.91, 7.955, 6.024], [6.97, 4.317, 0.891], [6.379, 1.739, 5.435], [6.967, 4.049, 6.753]], "La": [[9.094, 5.953, 9.715], [6.629, 8.408, 0.974], [1.58, 4.88, 4.222], [2.179, 6.478, 9.335], [3.215, 8.342, 2.88], [6.646, 9.47, 4.865], [1.645, 1.263, 8.461], [8.759, 1.981, 9.571], [9.896, 1.247, 5.744], [6.273, 6.009, 3.741]], "O": [[10.541, 2.592, 7.809], [1.85, 10.781, 10.507], [3.357, 1.697, 6.595], [6.011, 0.699, 2.506], [9.488, 1.401, 1.107], [10.308, 3.891, 5.497], [1.227, 0.206, 6.085], [7.673, 3.17, 5.381], [5.575, 2.922, 6.727], [1.95, 6.813, 6.929], [1.005, 1.222, 2.265], [7.34, 0.305, 0.027], [8.638, 5.184, 3.479], [4.958, 1.434, 10.824], [3.617, 2.765, 8.872], [3.04, 10.754, 3.915], [5.275, 2.708, 4.332], [6.248, 5.503, 6.159], [8.417, 4.06, 10.696], [10.737, 8.025, 9.885], [2.421, 2.716, 4.342], [10.678, 9.901, 1.263], [4.156, 9.745, 1.011], [8.559, 8.375, 8.477], [2.954, 4.013, 0.427], [10.501, 5.742, 7.705], [3.289, 8.602, 9.177], [1.977, 8.132, 0.776], [3.79, 1.904, 2.128], [5.861, 8.638, 7.146], [7.106, 6.109, 1.296], [4.263, 6.44, 0.17], [0.508, 3.886, 2.12], [7.743, 0.571, 5.502], [5.504, 8.125, 2.944], [7.126, 2.749, 1.834], [8.076, 10.043, 2.401], [0.549, 5.26, 10.432], [4.268, 7.136, 5.34], [10.225, 9.948, 4.307], [3.477, 4.626, 5.753], [5.199, 0.36, 5.592], [2.993, 5.961, 2.715], [4.406, 0.225, 8.593], [4.323, 5.858, 8.261], [3.372, 9.497, 6.67], [10.776, 8.662, 6.923], [5.954, 9.352, 9.58], [1.793, 8.414, 4.763], [0.668, 2.281, 10.589], [6.564, 1.543, 8.565], [5.647, 4.185, 10.368], [9.484, 2.263, 3.643], [8.323, 4.191, 7.845], [6.736, 6.764, 9.437], [7.987, 7.663, 4.157], [10.063, 7.714, 2.23], [10.263, 0.02, 8.826], [5.233, 4.342, 2.114], [10.651, 6.57, 4.884]]}}, "run_times": ["melt and quench on the learned potential PET-MAD-S 1.6 (with VASP's single points, to correct its pressure), 5 runs (100 atoms): 2,953 to 6,976 s each on 4 vCPUs (AMD EPYC, Intel Xeon).", "r²SCAN+rVV10 relaxation in VASP, 6 runs (100 atoms): 258 to 905 s each on 16 vCPUs (AMD EPYC, Intel Xeon).", "r²SCAN response to a field in VASP, 4 runs (100 atoms): 835 to 1,955 s each on 16 vCPUs (AMD EPYC, Intel Xeon).", "r²SCAN+rVV10 force constants in VASP, 4 runs (100 atoms): 545 to 997 s each on 16 vCPUs (AMD EPYC, Intel Xeon).", "r²SCAN+rVV10 elastic constants in VASP, 6 runs (100 atoms): 880 to 1,520 s each on 16 vCPUs (AMD EPYC, Intel Xeon).", "HSE06 levels in VASP, 4 runs (100 atoms): 129 to 681 s each on 16 vCPUs (AMD EPYC, Intel Xeon).", "r²SCAN optical spectrum in VASP, 4 runs (100 atoms): 625 to 1,635 s each on 16 vCPUs (AMD EPYC, Intel Xeon).", "melt and quench on the learned potential PET-MAD-S 1.6 (100 atoms): 7,031 s on 4 vCPUs (AMD EPYC)."]}